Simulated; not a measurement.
{"formula": "Nb8Co2PdSb4", "space_group": "I-42m", "property": "magnetic ground state among collinear orders", "method": {"name": "r²SCAN", "program": "dft", "known_error": "On metals of V to Ni other than oxides and halides in our tests, it told rightly whether a magnet has a net moment or is an antiferromagnet in 82 of 96, made strong magnets' net moments 14% too large on average, and gave moments to 13 of 22 that have no magnetic order. Its competing phases and elements may have used any of our builds. Put on one zero, their energies agreed within 0.13 meV per atom in nine of ten, but about one magnetic run in fifty ended in another state."}, "notes": ["The moments are spins alone, and a site's is that within a sphere whose radius is about 0.4 of its atom's shortest bond.", "The values with spin–orbit coupling rest on a further run, with no atom moved and the spins started along c. All the others leave it out.", "r²SCAN puts the magnetic metals Cr, Fe and Co too low in energy beside many of their compounds, so one that has been made can seem unstable, most of all where that element is among its competing phases.", "Plain r²SCAN's moments in the antiferromagnetic metals that we tested were about right where the measured ones are large, but 1 to 2 μB too high where those are about 2 μB or less. Plain r²SCAN also gives moments, small or large, to many metals that have no magnetic order."], "caution": "Some of these results are doubtful; see the notes after them.", "values": {"magnetic_order": "antiferromagnetic", "kind_of_order_is_decided_in_this_method": true, "net_moment_μB_per_formula_unit": 0.0, "site_moments_μB": {"Co": [1.15, -1.15]}, "with_spin_orbit": {"sizes_of_spin_moments_μB": {"Co": 1.14}}, "without_it_on_the_same_k_points": {"sizes_of_spin_moments_μB": {"Co": 1.14}}, "list_of_orders": [{"order": "the ground state's order (spins opposed in all of the Co–Co pairs at 2.46 Å and half at 7.44 Å)", "energy_meV_per_magnetic_atom": -22}, {"order": "spins opposed in all of the Co–Co pairs at 2.46 Å and none at 7.44 Å", "energy_meV_per_magnetic_atom": -22}, {"order": "spins opposed in all of the Co–Co pairs at 2.46 Å and all at 7.44 Å", "energy_meV_per_magnetic_atom": -19.6}, {"order": "spins opposed in none of the Co–Co pairs at 2.46 Å and all at 7.44 Å (0.6 μB on Co)", "energy_meV_per_magnetic_atom": -5.1}, {"order": "parallel spins (0.5 μB on Co)", "energy_meV_per_magnetic_atom": 0}]}, "structure": {"cell": {"a": 10.512, "c": 4.937}, "sites": [["Nb", "16j", 0.0802, 0.2962, 0.242], ["Co", "4c", 0, 0.5, 0], ["Pd", "2a", 0, 0, 0], ["Sb", "8i", 0.1509, 0.1509, 0.7225]], "relaxed_in": "r²SCAN", "starting_structure": "a calculated one from the Materials Project"}, "ground_state": {"method": "r²SCAN", "program": "dft", "energy_above_hull_meV_per_atom": 63}, "notes_on_the_results": {"notes": ["By their coarse meshes of k-points, the list's energies can be several meV off.", "Spins are opposed in all of the Co–Co pairs at 2.47 Å. The spins form alternating (112) layers, 2.3 Å apart.", "This is the lowest state found from nine collinear starts. The list's distances and energies, per Co, are from rougher runs with fewer k-points, on the structure relaxed from parallel spins. With the two compared states relaxed and with the full k-points, this state lies 28 meV per Co below parallel spins. The list leaves out further states, from −2.1 up."]}}